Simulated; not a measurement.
{"formula": "CdTlSb", "space_group": "Pnma", "property": "band gap", "method": {"name": "HSE06, without phonons or spin–orbit coupling, but for the values that name the coupling", "program": "dft", "known_error": "In our tests HSE06 closed several narrow gaps, of up to 0.3 eV, and an optical one of 0.75 eV. A zero can also be false where the real crystal has a lower symmetry."}, "caution": "The crystal's structure or ground state is in some doubt; see the notes after the results.", "structure": {"cell": {"a": 8.481, "b": 4.897, "c": 8.288}, "sites": [["Cd", "4c", 0.157, 0.25, 0.0884], ["Tl", "4c", 0.0051, 0.25, 0.6743], ["Sb", "4c", 0.3022, 0.25, 0.4027]], "relaxed_in": "r²SCAN+rVV10", "starting_structure": "a measured one from the Crystallography Open Database"}, "values": {"band_gap_eV": 0.0, "band_gap_with_spin_orbit_eV": 0.0}, "ground_state": {"method": "r²SCAN+rVV10", "program": "dft", "energy_above_hull_meV_per_atom": 0, "band_gap_eV": 0.0, "band_gap_with_spin_orbit_eV": 0.0, "magnetic_order": "none"}, "notes_on_the_results": {"notes": ["The valence and conduction bands overlap, by at least 0.07 eV.", "When HSE06 is made self-consistent with spin–orbit coupling, any gap is still under 0.05 eV.", "The remaining notes are on the crystal's structure and ground state.", "The ground state's bands, in r²SCAN+rVV10, touch or overlap only slightly, and that functional can close a real gap."]}, "run_times": {"this_property": ["HSE06 single point with band energies (12 atoms, 54 k-points, bands at 11 k-points): 5.4 min on 16 vCPUs (AMD EPYC).", "HSE06+SOC single point with band energies (12 atoms, 54 k-points, bands at 2 k-points): 78 min on 16 vCPUs (AMD EPYC).", "Together these used 22 vCPU-hours."]}}